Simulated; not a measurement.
{"formula": "PbVO3", "space_group": "P4mm", "property": "Bader charges", "method": {"name": "r²SCAN+U (U = 1 eV on V), with Bader's analysis of the density", "program": "our DFT code", "known_error": "In our tests on over 100 crystals, our DFT code's and VASP's mean charges of an element differed by 0.01 e in the median, and by about 0.3 e at most, in perchlorates, where our DFT code's match a calculation with all the electrons."}, "notes": ["Sites are numbered by element in the order of the structure's list, and are given only where an element's atoms differ by 0.05 e or more.", "A Bader charge is not an oxidation state: in a salt it's usually smaller, and in an alloy it also counts how the atoms share the space.", "Our own script averages the atoms' charges, and gives any maximum of the density on a bond between two like atoms of a non-metal or metalloid to those atoms.", "The values leave out spin–orbit coupling.", "The remaining notes are on the crystal's structure and ground state.", "The measured crystal that matches it was made under high pressure, and may be only metastable at normal pressure.", "r²SCAN+U can choose the wrong magnetic order, or give one to a crystal that really has none.", "A U can give moments to a compound with one d electron that really has none, as it does the metal SrVO₃, and VO₂, whose ions really pair."], "structure": {"cell": {"a": 3.79, "c": 4.771}, "sites": [["Pb", "1a", 0, 0, 0], ["V", "1b", 0.5, 0.5, 0.4317], ["O", "1b", 0.5, 0.5, 0.7766], ["O", "2c", 0.5, 0, 0.3068]], "relaxed_in": "r²SCAN+U (U = 1 eV on V)", "starting_structure": "a measured one from the Crystallography Open Database"}, "values": {"mean_charges_e": {"Pb": 1.41, "V": 2.13, "O": -1.18}, "charges_of_unlike_sites_e": {"O1": -1.04, "O2": -1.25}, "mean_basin_volumes_Å3": {"Pb": 20.7, "V": 7.9, "O": 13.3}}, "ground_state": {"method": "r²SCAN+U", "program": "our DFT code", "energy_above_hull_meV_per_atom": 15, "magnetic_order": "antiferromagnetic"}, "run_times": {"this_property": ["Our DFT code, r²SCAN+U single point with Bader charges (10 atoms, 288 k-points, spin-polarised): 22 s on 4 vCPUs (AMD EPYC)."]}}